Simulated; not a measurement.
{"formula": "TlSrVO4", "space_group": "P2_12_12_1", "property": "phonon spectrum", "method": {"name": "harmonic phonons by finite displacements in r²SCAN", "program": "The DFT code for the forces and phonopy 4.13 for the dynamical matrices, with our own scripts for the force constants, their interpolation and the sums", "known_error": "In our tests of r²SCAN on insulators without moments, the highest optical frequency at Γ, without any longitudinal shift, was typically 1.3% from the measured one (91 crystals) and the entropy at 298 K 1.2% (62), with nine in ten within about 6 and 4%, but one soft polar mode was 30% too low. Those tests had phonopy's usual interpolation, and not this one, which hasn't been tested against measurement. It's least sure for the softest sound waves, which it can make too stiff or too soft, and so for the displacements, above all in layers, chains or molecules."}, "notes": ["The force constants are from frozen waves at 8 distinct wavevectors, on a superlattice that is at least 11 Å across.", "The LO–TO splitting is from Born charges and ε∞ found by perturbation theory with r²SCAN.", "The optical frequencies at Γ are without the shift of the longitudinal modes.", "The sums over the modes are given whether or not the crystal survives to each temperature, and leave out anharmonicity and thermal expansion.", "An instability between the calculated wavevectors could be missed, as could a weak one to a uniform strain.", "The Debye temperature is that of a Debye spectrum with the same mean frequency, and can lie far from the usual one, which rests on the sound waves.", "Wavevectors q are in the reciprocal axes of the conventional cell.", "The vibrations are calculated without spin–orbit coupling, which can shift them with such heavy atoms.", "The remaining notes are on the crystal's structure and ground state.", "In our tests on thirteen oxides of pentavalent V, the gap in r²SCAN was from 13% narrower than the measured one to 30% wider, and more often wider."], "structure": {"cell": {"a": 5.863, "b": 7.572, "c": 10.01}, "sites": [["Tl", "4a", 0.0211, 0.0857, 0.422], ["Sr", "4a", 0.0234, 0.2508, 0.7949], ["V", "4a", 0.0155, 0.5319, 0.418], ["O", "4a", -0.001, 0.4486, 0.5776], ["O", "4a", 0.069, 0.7517, 0.4357], ["O", "4a", 0.238, 0.9923, 0.1643], ["O", "4a", 0.2459, 0.4504, 0.3329]], "relaxed_in": "r²SCAN", "starting_structure": "a measured one from the Crystallography Open Database"}, "values": {"has_imaginary_modes": false, "highest_frequency_cm-1": 893, "optical_frequencies_at_gamma_cm-1": [43, 46, 47, 49, 49, 51, 56, 59, 60, 68, 70, 76, 81, 87, 92, 93, 95, 110, 116, 119, 121, 125, 129, 129, 133, 135, 136, 143, 143, 144, 145, 149, 156, 159, 160, 161, 163, 168, 171, 173, 174, 177, 187, 198, 204, 305, 306, 313, 314, 315, 324, 329, 330, 334, 347, 350, 363, 367, 374, 382, 383, 390, 391, 393, 404, 773, 775, 781, 783, 786, 789, 792, 804, 810, 811, 830, 842, 847, 849, 850, 866], "highest_longitudinal_frequency_at_gamma_cm-1": 893, "frequencies_at_zone_boundary_cm-1": {"q = (0, 0, 1/2)": [32, 32, 34, 34, 49, 49, 50, 50, 52, 52, 60, 60, 71, 71, 83, 83, 93, 93, 101, 101, 106, 106, 116, 116, 133, 133, 138, 138, 138, 138, 146, 146, 149, 149, 152, 152, 156, 156, 161, 161, 169, 169, 176, 176, 183, 183, 223, 223, 310, 310, 311, 311, 323, 323, 329, 329, 343, 343, 358, 358, 371, 371, 379, 379, 392, 392, 400, 400, 779, 779, 780, 780, 786, 786, 806, 806, 822, 822, 846, 846, 848, 848, 863, 863], "q = (0, 1/2, 0)": [39, 39, 40, 40, 46, 46, 51, 51, 60, 60, 68, 68, 78, 78, 79, 79, 85, 85, 103, 103, 116, 116, 118, 118, 124, 124, 132, 132, 136, 136, 141, 141, 147, 147, 152, 152, 161, 161, 167, 167, 176, 176, 181, 181, 197, 197, 203, 203, 304, 304, 312, 312, 322, 322, 330, 330, 336, 336, 352, 352, 366, 366, 372, 372, 387, 387, 390, 390, 774, 774, 781, 781, 788, 788, 811, 811, 839, 839, 846, 846, 852, 852, 875, 875], "q = (1/2, 0, 0)": [41, 41, 44, 44, 47, 47, 52, 52, 54, 54, 58, 58, 77, 77, 92, 92, 95, 95, 107, 107, 114, 114, 124, 124, 135, 135, 140, 140, 144, 144, 147, 147, 153, 153, 160, 160, 168, 168, 170, 170, 176, 176, 181, 181, 189, 189, 197, 197, 315, 315, 317, 317, 322, 322, 326, 326, 342, 342, 351, 351, 370, 370, 388, 388, 388, 388, 398, 398, 775, 775, 787, 787, 796, 796, 802, 802, 819, 819, 839, 839, 846, 846, 874, 874], "q = (0, 1/2, 1/2)": [42, 42, 44, 44, 46, 46, 48, 48, 63, 63, 65, 65, 79, 79, 80, 80, 90, 90, 98, 98, 120, 120, 121, 121, 132, 132, 135, 135, 138, 138, 144, 144, 151, 151, 156, 156, 157, 157, 167, 167, 170, 170, 181, 181, 187, 187, 200, 200, 308, 308, 311, 311, 324, 324, 332, 332, 333, 333, 353, 353, 367, 367, 370, 370, 383, 383, 388, 388, 778, 778, 779, 779, 791, 791, 808, 808, 842, 842, 846, 846, 848, 848, 874, 874], "q = (1/2, 0, 1/2)": [44, 44, 44, 44, 48, 48, 50, 50, 57, 57, 60, 60, 73, 73, 81, 81, 90, 90, 112, 112, 116, 116, 123, 123, 131, 131, 138, 138, 143, 143, 151, 151, 158, 158, 160, 160, 161, 161, 164, 164, 178, 178, 180, 180, 200, 200, 201, 201, 307, 307, 307, 307, 326, 326, 329, 329, 349, 349, 350, 350, 371, 371, 386, 386, 394, 394, 398, 398, 776, 776, 776, 776, 794, 794, 801, 801, 824, 824, 839, 839, 847, 847, 876, 876], "q = (1/2, 1/2, 0)": [44, 44, 44, 44, 51, 51, 52, 52, 62, 62, 63, 63, 85, 85, 96, 96, 99, 99, 112, 112, 120, 120, 125, 125, 134, 134, 136, 136, 148, 148, 149, 149, 155, 155, 159, 159, 167, 167, 171, 171, 174, 174, 183, 183, 194, 194, 199, 199, 315, 315, 316, 316, 328, 328, 328, 328, 336, 336, 344, 344, 363, 363, 367, 367, 381, 381, 387, 387, 774, 774, 783, 783, 807, 807, 808, 808, 837, 837, 842, 842, 855, 855, 866, 866], "q = (1/2, 1/2, 1/2)": [45, 45, 45, 45, 52, 52, 52, 52, 62, 62, 62, 62, 87, 87, 87, 87, 107, 107, 107, 107, 117, 117, 117, 117, 136, 136, 136, 136, 147, 147, 147, 147, 158, 158, 158, 158, 167, 167, 167, 167, 183, 183, 183, 183, 200, 200, 200, 200, 307, 307, 307, 307, 327, 327, 327, 327, 343, 343, 343, 343, 369, 369, 369, 369, 385, 385, 385, 385, 776, 776, 776, 776, 804, 804, 804, 804, 841, 841, 841, 841, 863, 863, 863, 863]}, "dispersion_cm-1": {"(ζ, 0, 0)": {"ζ = 0": [0, 0, 0, 43, 46, 47, 49, 49, 51, 56, 59, 62, 70, 76, 76, 81, 87, 92, 93, 95, 110, 116, 121, 125, 125, 129, 129, 133, 136, 137, 143, 143, 144, 145, 156, 157, 160, 161, 163, 168, 170, 173, 174, 177, 187, 195, 204, 233, 305, 306, 313, 315, 316, 324, 329, 330, 337, 349, 350, 363, 367, 374, 382, 383, 391, 391, 393, 404, 773, 775, 783, 786, 789, 792, 804, 810, 811, 829, 840, 842, 847, 850, 866, 872], "ζ = 1/4*": [28, 30, 42, 46, 47, 48, 50, 50, 53, 56, 58, 60, 72, 80, 81, 86, 89, 92, 101, 108, 114, 115, 125, 128, 130, 133, 135, 137, 141, 142, 144, 145, 147, 153, 156, 156, 163, 164, 166, 171, 172, 174, 178, 180, 186, 188, 193, 222, 313, 315, 316, 318, 319, 320, 328, 328, 337, 347, 347, 357, 367, 375, 380, 386, 390, 390, 393, 403, 773, 776, 786, 788, 788, 797, 804, 810, 816, 822, 837, 842, 846, 847, 868, 875], "ζ = 1/2": [41, 41, 44, 44, 47, 47, 52, 52, 54, 54, 58, 58, 77, 77, 92, 92, 95, 95, 107, 107, 114, 114, 124, 124, 135, 135, 140, 140, 144, 144, 147, 147, 153, 153, 160, 160, 168, 168, 170, 170, 176, 176, 181, 181, 189, 189, 197, 197, 315, 315, 317, 317, 322, 322, 326, 326, 342, 342, 351, 351, 370, 370, 388, 388, 388, 388, 398, 398, 775, 775, 787, 787, 796, 796, 802, 802, 819, 819, 839, 839, 846, 846, 874, 874]}, "(0, ζ, 0)": {"ζ = 0": [0, 0, 0, 43, 46, 47, 49, 49, 51, 56, 59, 60, 68, 70, 76, 81, 91, 92, 93, 95, 110, 117, 119, 121, 125, 129, 129, 133, 135, 136, 143, 144, 144, 145, 149, 156, 159, 160, 163, 168, 171, 173, 174, 177, 187, 198, 203, 220, 305, 306, 313, 314, 315, 324, 329, 331, 334, 347, 354, 363, 367, 374, 383, 385, 390, 391, 397, 404, 773, 775, 781, 783, 786, 792, 804, 810, 811, 830, 836, 847, 849, 850, 865, 893], "ζ = 1/4*": [22, 24, 42, 45, 47, 48, 49, 49, 54, 54, 63, 63, 71, 72, 78, 86, 88, 90, 93, 100, 110, 112, 115, 120, 127, 131, 134, 134, 138, 138, 138, 139, 147, 149, 150, 155, 158, 159, 166, 166, 172, 175, 179, 179, 188, 199, 202, 215, 304, 306, 312, 314, 318, 323, 330, 331, 333, 342, 353, 362, 369, 370, 376, 377, 384, 387, 395, 399, 773, 774, 781, 782, 787, 791, 804, 813, 827, 836, 838, 847, 848, 856, 861, 889], "ζ = 1/2": [39, 39, 40, 40, 46, 46, 51, 51, 60, 60, 68, 68, 78, 78, 79, 79, 85, 85, 103, 103, 116, 116, 118, 118, 124, 124, 132, 132, 136, 136, 141, 141, 147, 147, 152, 152, 161, 161, 167, 167, 176, 176, 181, 181, 197, 197, 203, 203, 304, 304, 312, 312, 322, 322, 330, 330, 336, 336, 352, 352, 366, 366, 372, 372, 387, 387, 390, 390, 774, 774, 781, 781, 788, 788, 811, 811, 839, 839, 846, 846, 852, 852, 875, 875]}, "(0, 0, ζ)": {"ζ = 0": [0, 0, 0, 43, 46, 48, 49, 49, 52, 56, 59, 60, 68, 75, 80, 81, 87, 92, 93, 95, 110, 116, 119, 123, 125, 129, 129, 133, 135, 141, 143, 143, 144, 149, 151, 156, 159, 161, 163, 168, 171, 171, 174, 177, 186, 198, 204, 236, 305, 306, 313, 314, 315, 329, 330, 331, 334, 347, 350, 363, 367, 374, 382, 386, 390, 391, 393, 406, 775, 780, 781, 783, 786, 789, 804, 808, 811, 830, 842, 847, 849, 850, 858, 866], "ζ = 1/4*": [18, 18, 33, 40, 44, 48, 49, 49, 51, 55, 59, 60, 69, 73, 79, 86, 88, 93, 95, 97, 112, 113, 116, 124, 127, 130, 132, 132, 137, 141, 143, 144, 147, 150, 151, 154, 155, 163, 164, 164, 167, 171, 173, 178, 185, 190, 212, 233, 307, 308, 312, 314, 317, 328, 328, 331, 336, 346, 353, 362, 369, 373, 380, 383, 392, 393, 394, 404, 776, 780, 781, 783, 786, 787, 804, 807, 815, 827, 844, 847, 848, 849, 860, 865], "ζ = 1/2": [32, 32, 34, 34, 49, 49, 50, 50, 52, 52, 60, 60, 71, 71, 83, 83, 93, 93, 101, 101, 106, 106, 116, 116, 133, 133, 138, 138, 138, 138, 146, 146, 149, 149, 152, 152, 156, 156, 161, 161, 169, 169, 176, 176, 183, 183, 223, 223, 310, 310, 311, 311, 323, 323, 329, 329, 343, 343, 358, 358, 371, 371, 379, 379, 392, 392, 400, 400, 779, 779, 780, 780, 786, 786, 806, 806, 822, 822, 846, 846, 848, 848, 863, 863]}}, "density_of_states": {"bin_width_cm-1": 50, "percent_of_modes": [8, 14, 17, 17, 2, 0, 13, 11, 0, 0, 0, 0, 0, 0, 0, 7, 9, 3]}, "mean_frequency_cm-1": 307, "mean_frequency_by_element_cm-1": {"Tl": 57, "Sr": 123, "V": 414, "O": 388}, "debye_temperature_of_the_mean_frequency_K": 588, "widest_gap_cm-1": 367, "branch_groups": [{"branches": 48, "range_cm-1": [0, 236], "kinetic_energy_percent": {"O": 39, "Tl": 25, "Sr": 25, "V": 11}}, {"branches": 20, "range_cm-1": [304, 406], "kinetic_energy_percent": {"O": 87, "V": 12}}, {"branches": 16, "range_cm-1": [773, 893], "kinetic_energy_percent": {"O": 74, "V": 26}}], "zero_point_energy_meV_per_atom": 57.0, "vibrational_free_energy_meV_per_atom": {"50 K": 56, "100 K": 53, "200 K": 36, "298 K": 11, "600 K": -103, "1000 K": -309}, "vibrational_entropy_J_per_K_mol_atoms": {"50 K": 4.0, "100 K": 10.4, "200 K": 20.6, "298 K": 28.1, "600 K": 43.3, "1000 K": 55.5}, "isochoric_heat_capacity_J_per_K_mol_atoms": {"50 K": 6.5, "100 K": 12.1, "200 K": 17.4, "298 K": 20.0, "600 K": 23.2, "1000 K": 24.3}, "isochoric_specific_heat_at_298_K_J_per_g_K": 0.344, "mean_on_site_force_constant_N_per_m": {"Tl": 48, "Sr": 90, "V": 781, "O": 209}, "rms_displacement_along_one_axis_at_298_K_Å": {"Tl": 0.12, "Sr": 0.095, "V": 0.08, "O": 0.115}, "rms_displacement_along_one_axis_at_0_K_Å": {"Tl": 0.04, "Sr": 0.042, "V": 0.04, "O": 0.066}, "rms_displacement_by_axis_at_298_K_Å": {"Tl": {"a": 0.125, "b": 0.107, "c": 0.127}, "Sr": {"a": 0.104, "b": 0.086, "c": 0.094}, "V": {"a": 0.078, "b": 0.082, "c": 0.078}, "O": {"a": 0.117, "b": 0.111, "c": 0.116}}}, "ground_state": {"method": "r²SCAN", "program": "dft", "energy_above_hull_meV_per_atom": 0, "magnetic_order": "none"}, "notes_on_the_results": {"notes": ["For the interpolation, each force constant, apart from the dipoles' part, which is summed by Ewald's method, is shared among its pair's periodic images, with weights that fall as the seventh power of their distance, and the shares are then adjusted to meet Born and Huang's conditions of rotational invariance and zero stress. That leaves the modes at the superlattice's own wavevectors as they were calculated.", "The zone's boundary is listed only where a wave doubles the cell. The softest mode there has 71% of its kinetic energy on Tl and 13% on Sr, and moves the atoms mostly along a. Tl moves furthest.", "The dispersion's lines are in the reciprocal axes of the conventional cell, and run from Γ up to the wave that doubles the primitive cell. A point with * is interpolated, which is least sure for the lowest branches, and can make a real mode imaginary, or an imaginary one real. At ζ = 0 the longitudinal modes have their shift for that direction."]}, "run_times": {"this_property": ["r²SCAN single point (28 atoms, 64 k-points): 82 s on 4 vCPUs (AMD EPYC).", "r²SCAN single point, 189 runs: from 15 s (28 atoms, 64 k-points) to 1.9 min (56 atoms, 32 k-points) on 16 vCPUs, summing to 2.2 h.", "r²SCAN DFPT permittivity and Born charges with their ground state (28 atoms, 24 k-points, further k-points of its own for the field's response): 64 s on 4 vCPUs (Intel Xeon 6975P-C).", "phonopy, phonon spectrum and thermal properties from given force constants (28 atoms): 5 s on 4 vCPUs (AMD EPYC).", "phonopy, phonon spectrum and thermal properties from given force constants (28 atoms): 30 s on 1 vCPU (Intel Xeon).", "phonopy, phonon density of states from given force constants (28 atoms): 4 s on 1 vCPU (Intel Xeon).", "phonopy, phonon dispersion from given force constants (28 atoms): 1 s on 1 vCPU (Intel Xeon).", "Together these used 36 vCPU-hours."]}}